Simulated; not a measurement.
{"formula": "W2CrMn3", "space_group": "R-3m", "property": "Bader charges", "method": {"name": "r²SCAN, with Bader's analysis of the density", "program": "our DFT code", "known_error": "In our tests on over 100 crystals, our DFT code's and VASP's mean charges of an element differed by 0.01 e in the median, and by about 0.3 e at most, in perchlorates, where our DFT code's match a calculation with all the electrons."}, "notes": ["A Bader charge is not an oxidation state: in a salt it's usually smaller, and in an alloy it also counts how the atoms share the space.", "Our own script averages the atoms' charges, and gives any maximum of the density on a bond between two like atoms of a non-metal or metalloid to those atoms.", "Electrons between the atoms, as in an electride, count as an atom's unless the density has a maximum there.", "The values leave out spin–orbit coupling.", "The remaining notes are on the crystal's structure and ground state.", "r²SCAN puts the magnetic metals Cr, Fe and Co too low in energy beside many of their compounds, so one that has been made can seem unstable, most of all where that element is among its competing phases.", "r²SCAN can give a metal moments that are too large, or that the real one lacks, and can choose the wrong order."], "structure": {"cell": {"a": 4.865, "c": 11.439}, "sites": [["W", "6c", 0, 0, 0.3761], ["Cr", "3a", 0, 0, 0], ["Mn", "9d", 0.5, 0, 0.5]], "relaxed_in": "r²SCAN", "starting_structure": "a calculated one from the Alexandria database"}, "values": {"mean_charges_e": {"W": 0.06, "Cr": 0.22, "Mn": -0.11}, "mean_basin_volumes_Å3": {"W": 16.8, "Cr": 10.7, "Mn": 11.3}}, "ground_state": {"method": "r²SCAN", "program": "our DFT code", "energy_above_hull_meV_per_atom": 158, "magnetic_order": "ferrimagnetic"}, "run_times": {"this_property": ["Our DFT code, r²SCAN single point with Bader charges (6 atoms, 11×11×11 k-mesh, spin-polarised): 77 s on 4 vCPUs (AMD EPYC)."]}}